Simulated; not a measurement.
{"formula": "Ca2Mg5Ag5", "space_group": "Pmmm", "property": "orbital make-up of the electronic states", "method": {"name": "r²SCAN, with Löwdin's projections of the states", "program": "our DFT code", "known_error": "In our tests on 61 crystals, our DFT code and VASP agreed within 0.05 eV on a centre and 1 point on a share nine times in ten, but another choice of orbitals often changes a share by 10 to 60% of itself, and typically moves a centre by 0.1 eV, or by 0.3 for an early metal's d and 0.7 for a metal's p."}, "notes": ["Our DFT code projects the states on free atoms' orbitals, made orthogonal by Löwdin's method, and our own script averages over energy, so counts and shares are approximate.", "A shell's centre is the mean energy of the middle 80% of its filled states, over all its element's atoms, and its marks are the means around their 10% and 90% points. Its count includes its share of the bonds, so a formally empty shell has one too.", "Energies are from the Fermi level, and states are counted down to −12 eV. A shell may have gaps between its marks, so its centre is a mean and needn't be a level. Weight in a distant band can pull a mark far out, and the centre too.", "Densities of states are of both spins, and are converged to about 5%, except beside narrow peaks and in dips. Those at the Fermi level are averaged over about 0.1 eV, so beside a steep edge they take in its tail.", "The empty d shell of Ca is projected on for the shares, and not for the counts.", "The d shell of Ca is wide enough to take in part of the neighbours' states, so its weight at the Fermi level can be too high."], "caution": "Some of these results are doubtful; see the notes after them.", "values": {"filled_shells": {"Ag 4d": {"electrons_per_atom": 9.9, "centre_eV": -5.15, "lower_mark_eV": -5.9, "upper_mark_eV": -4.4}}, "states_at_the_fermi_level_per_eV_per_atom": 0.46, "mean_states_per_eV_per_atom_in_ranges_from_the_fermi_level": {"−1.5 to 0 eV": 0.36, "−0.3 to 0 eV": 0.47, "0 to 0.3 eV": 0.47, "0 to 1.5 eV": 0.42}, "shares_at_the_fermi_level_percent": {"Ca 3d": 21, "Ag 4d": 3, "the rest": 76}, "states_at_the_fermi_level_per_eV_per_atom_of_its_element": {"Ca 3d": 0.59, "Ag 4d": 0.03}}, "structure": {"cell": {"a": 4.578, "b": 5.903, "c": 9.895}, "sites": [["Ca", "1a", 0, 0, 0], ["Ca", "1g", 0, 0.5, 0.5], ["Mg", "1d", 0.5, 0, 0.5], ["Mg", "4v", 0.5, 0.2505, 0.2395], ["Ag", "1f", 0.5, 0.5, 0], ["Ag", "2q", 0, 0, 0.3312], ["Ag", "2r", 0, 0.5, 0.1678]], "relaxed_in": "r²SCAN", "starting_structure": "a calculated one from the Alexandria database"}, "ground_state": {"method": "r²SCAN", "program": "our DFT code", "energy_above_hull_meV_per_atom": 46, "magnetic_order": "none"}, "notes_on_the_results": {"notes": ["Within 1.5 eV of the Fermi level the density of states, per eV and atom and averaged over about 0.1 eV, is highest (0.50) at +0.65 eV. Within 1.5 eV of the Fermi level it is lowest (0.27) at −1.35 eV.", "The rest of the states lies in shells that aren't named, such as most elements' outer s, or in no orbital, as between the atoms. At the Fermi level it is so large that the named shells are a poor description. Most metals' empty p shells aren't projected on, so their neighbours' counts and shares take in part of that weight."]}, "run_times": {"this_property": ["Our DFT code, r²SCAN single point with density of states, 2 runs (12 atoms, 192 k-points, 1,078-point k-mesh for the density of states): 25 to 35 s each on 16 vCPUs (AMD EPYC).", "Of these, the runs added for the analysis of the shells (methods run: r²SCAN) used 6.7 vCPU-minutes.", "Of these, the runs added for the analysis of the Fermi level (methods run: r²SCAN) used 9.3 vCPU-minutes.", "A calculation may also rest on runs that weren't added for it."]}}